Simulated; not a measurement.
{"formula": "Ba2FeGe2O7", "space_group": "P-42_1m", "property": "effective masses", "method": {"name": "r²SCAN+U without spin–orbit coupling or phonons, as the bare bands' conductivity masses, averaged over each edge's carriers at 300 K", "program": "The DFT code and BoltzTraP2 26.3.1"}, "notes": ["A carrier's mass is the harmonic mean over directions.", "The distance to the next band is the least at one k-point, among the states within 0.1 eV of the edge.", "The moments are held in their order, which a real crystal may have lost at 300 K. Another order, even of nearly the same energy, can halve or double a heavy mass.", "Values are capped at 50 mₑ. A heavier mass is only rough, and the interpolation's noise can make it far too light.", "These masses can depend strongly on the U, and with the same U two codes differed by a quarter in one of our tests. Real carriers in such a crystal may hop as small polarons, which are left out.", "The remaining notes are on the crystal's structure and ground state.", "In our tests on oxides, the gap in r²SCAN with a U missed measured ones by 0.5 eV on average, and was about as often too wide as too narrow.", "r²SCAN+U can choose the wrong magnetic order, or give one to a crystal that really has none."], "caution": "Some of these results are doubtful; see the notes after them.", "structure": {"cell": {"a": 8.516, "c": 5.493}, "sites": [["Ba", "4e", 0.1662, 0.6662, 0.4921], ["Fe", "2a", 0, 0, 0], ["Ge", "4e", 0.3615, 0.8615, 0.0351], ["O", "2c", 0, 0.5, 0.8419], ["O", "4e", 0.3642, 0.8642, 0.7209], ["O", "8f", 0.0793, 0.1879, 0.8187]], "relaxed_in": "r²SCAN+U (U = 2.5 eV on Fe)", "starting_structure": "a calculated one from the Materials Project"}, "values": {"electron_mass_mₑ": 0.46, "electron_masses_by_direction_mₑ": {"in the ab plane": 0.45, "along c": 0.47}, "electron_density_of_states_mass_mₑ": 0.45, "effective_density_of_conduction_states_at_300_K_per_cm3": 7.6e+18, "conduction_bottom_at": "Γ", "distance_to_the_next_conduction_band_of_its_spin_eV": 1.28, "hole_mass_mₑ": "over 50", "hole_masses_by_direction_mₑ": {"in the ab plane": "over 50", "along c": "over 50"}, "hole_density_of_states_mass_mₑ": 25, "effective_density_of_valence_states_at_300_K_per_cm3": 3.1e+21, "valence_top_at": "M", "distance_to_the_next_valence_band_of_its_spin_eV": 1.49}, "ground_state": {"method": "r²SCAN+U", "program": "dft", "energy_above_hull_meV_per_atom": 0, "magnetic_order": "antiferromagnetic"}, "notes_on_the_results": {"notes": ["Holes, whose edge lies at M: 300 mₑ in the ab plane and 200 along c, with a harmonic mean of 260. Their density-of-states mass, with all bands and valleys, is 24.9 mₑ. At the edge's own wavevector, the next band of its spin lies 1.49 eV lower. Among the states within 0.1 eV of the edge, that vertical distance is no smaller.", "The remaining notes are on the crystal's structure and ground state.", "The lowest calculated mixture of competing phases rests on the fitted energy of Fe, with which that metal's compounds are usually off by 0.1 eV for each of its atoms, and seldom by over 0.3. Alloys and other metal-rich compounds of Fe are left out in r²SCAN+U, and one of them might lower the mixture."], "on_the_method": {"known_error": "We have no test on magnets or on bands as narrow as its holes', whose masses depend strongly on the functional and the U, and whose real carriers often hop as small polarons."}}, "run_times": {"this_property": ["r²SCAN+U single point with band energies, 6 runs (24 atoms, 90 k-points, spin-polarised): from 26 s (bands at 26 k-points) to 2.0 min (bands at 320 k-points) on 16 vCPUs, summing to 8.3 min.", "BoltzTraP2, band interpolation and Boltzmann transport (24 atoms, 4 bands, 152 irreducible k-points): 6 s on 4 vCPUs (AMD EPYC).", "Together these used 2.2 vCPU-hours."]}}